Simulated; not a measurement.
{"formula": "BaCaMg2Ge2", "space_group": "P-3m1", "property": "orbital make-up of the electronic states", "method": {"name": "r²SCAN, with Löwdin's projections of the states", "program": "our DFT code", "known_error": "In our tests on 61 crystals, our DFT code and VASP agreed within 0.05 eV on a centre and 1 point on a share nine times in ten, but another choice of orbitals often changes a share by 10 to 60% of itself, and typically moves a centre by 0.1 eV, or by 0.3 for an early metal's d and 0.7 for a metal's p."}, "notes": ["Our DFT code projects the states on free atoms' orbitals, made orthogonal by Löwdin's method, and our own script averages over energy, so counts and shares are approximate.", "A shell's centre is the mean energy of the middle 80% of its filled states, over all its element's atoms, and its marks are the means around their 10% and 90% points. Its count includes its share of the bonds, so a formally empty shell has one too.", "Energies are from the Fermi level, and states are counted down to −17 eV. A shell may have gaps between its marks, so its centre is a mean and needn't be a level. Weight in a distant band can pull a mark far out, and the centre too.", "Densities of states are of both spins, and are converged to about 5%, except beside narrow peaks and in dips. Those at the Fermi level are averaged over about 0.1 eV, so beside a steep edge they take in its tail.", "The rest of the states lies in shells that aren't named, such as most elements' outer s, or in no orbital, as between the atoms. Most metals' empty p shells aren't projected on, so their neighbours' counts and shares take in part of that weight.", "The empty d shells of Ba and Ca are projected on for the shares, and not for the counts.", "The d shells of Ba and Ca are wide enough to take in part of the neighbours' states, so their weight at the Fermi level can be too high.", "These states are calculated without spin–orbit coupling, which would split Ba 5p."], "structure": {"cell": {"a": 4.724, "c": 8.215}, "sites": [["Ba", "1a", 0, 0, 0], ["Ca", "1b", 0, 0, 0.5], ["Mg", "2d", "1/3", "2/3", 0.3223], ["Ge", "2d", "1/3", "2/3", 0.7146]], "relaxed_in": "r²SCAN", "starting_structure": "a calculated one from the Alexandria database"}, "values": {"filled_shells": {"Ba 5p": {"electrons_per_atom": 6.0, "centre_eV": -14.0, "lower_mark_eV": -14.1, "upper_mark_eV": -13.9}, "Ge 4s": {"electrons_per_atom": 1.7, "centre_eV": -8.24, "lower_mark_eV": -8.8, "upper_mark_eV": -6.0}, "Ge 4p": {"electrons_per_atom": 4.5, "centre_eV": -1.93, "lower_mark_eV": -3.7, "upper_mark_eV": -0.8}}, "states_at_the_fermi_level_per_eV_per_atom": 0.094, "mean_states_per_eV_per_atom_in_ranges_from_the_fermi_level": {"−1.5 to 0 eV": 0.45, "−0.3 to 0 eV": 0.079, "0 to 0.3 eV": 0.11, "0 to 1.5 eV": 0.37}, "shares_at_the_fermi_level_percent": {"Ba 5d": 35, "Ge 4p": 34, "Ca 3d": 11, "Ge 4s": 2, "the rest": 18}, "states_at_the_fermi_level_per_eV_per_atom_of_its_element": {"Ba 5d": 0.2, "Ca 3d": 0.064, "Ge 4s": 0.005, "Ge 4p": 0.094}}, "ground_state": {"method": "r²SCAN", "program": "our DFT code", "energy_above_hull_meV_per_atom": 66, "magnetic_order": "none"}, "notes_on_the_results": {"notes": ["Within 1.5 eV of the Fermi level the density of states, per eV and atom and averaged over about 0.1 eV, is highest (1.10) at the lower end of that range. Within 1.5 eV of the Fermi level it is lowest (0.074) at −0.10 eV."]}, "run_times": {"this_property": ["Our DFT code, r²SCAN single point with density of states, 2 runs (6 atoms, 405 k-points, 2,048-point k-mesh for the density of states): 11 to 12 s each on 16 vCPUs (AMD EPYC).", "Of these, the runs added for the analysis of the shells (methods run: r²SCAN) used 2.9 vCPU-minutes.", "Of these, the runs added for the analysis of the Fermi level (methods run: r²SCAN) used 3.2 vCPU-minutes.", "A calculation may also rest on runs that weren't added for it."]}}